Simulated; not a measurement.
{"property": "hyperfine couplings of a paramagnetic defect, as ESR and ENDOR would see them", "host": "wurtzite AlN", "formula": "AlN", "defect": "As on a site of N", "symbol": "As_N", "charge": 1, "spin_S": "1/2", "method": "Every coupling is calculated by DFT, and not measured, in the plane-wave PAW program VASP 6.6.1 (a patched build), with the tensors as in Szász, Hornos, Marsman and Gali (Phys. Rev. B 88, 075202). Each is under its method's name: the screened hybrid HSE06; DD-PBE0, an unscreened hybrid with a share of 1/ε∞ = 0.236 of exact exchange (with ε∞ from r²SCAN in our DFT code); the meta-GGA r²SCAN; or the GGA PBEsol. With less exact exchange a trapped carrier tends to spread further. The cell has 160 sites, on r²SCAN's lattice from our DFT code, with the Γ point alone, a cutoff of 400 eV and the PAW files Al_GW, As_GW and N. The starting structure and the spin came from an earlier search over sites, shapes and spins, in r²SCAN and HSE06 in our DFT code. HSE06 relaxed it at that spin, aiming at forces under 0.05 eV/Å. Each method was then made self-consistent at that one structure and spin, from HSE06's orbitals. To show the one k-point's error, which is probably smaller in the hybrids, PBEsol was also run on a 2×2×2 Monkhorst–Pack mesh. The contact term includes VASP's perturbative term for the core's polarisation at N, which VASP finds with a GGA's potential in every method. It leaves out the frozen core's polarisation at Al and As. The calculation is scalar-relativistic, with no spin–orbit coupling, and so has no g shift and no orbital term. It has no vibrations either. Nuclear spins, moments and abundances are from EasySpin's table, after Stone (IAEA INDC(NDS)-0658 and 0650).", "lab_check": "For nuclei other than transition-metal guests' own, the method passed its check against 73 measured couplings of 45 centres: HSE06's median error in a coupling's size was 7%, with 65 within 30%. DD-PBE0's was 7%, r²SCAN's 10% and PBEsol's 19%. HSE06's median error in 16 measured quadrupole couplings' sizes was 8%, and 58 of 71 centres had the point group of their source's model. Signs weren't checked, and many of the measured values were read from abstracts or from others' tables. Another 8 measured centres have no finished calculation.", "known_error": "In tests in HSE06 on a few centres, the largest coupling of the atom with the most spin changed by up to 7% in a cell twice as large (5 centres, in SiC, AlN, Si₃N₄ and HfO₂), by up to 3% with a higher cutoff and finer grids (9 centres), and by under 1% when relaxed further (10). In the first two of those tests, weaker couplings changed by up to 11% and 6%. All of those were at the Γ point. For five more centres in smaller cells of InGaZnO₄, In₂O₃ and ZnO, three of them at a mean-value point, the higher cutoff and finer grids changed none by over 4%. In narrower gaps the spin reaches further, and the errors are larger: for Se⁺ in Si, in PBEsol, 512 sites on a mesh changed the nearest Si's coupling by about 20%, and a weaker one by over a factor of two. Each PAW file was tested on a few small radicals or free ions, against all-electron X2C in PySCF in the same functional, with the coupling's operator by our own code. Each isotope below has VASP's error in a for the worst test with s-like spin, and for the worst with pure p or d spin, whose a comes from polarisation alone, where there was such a test. Those errors are percentages of the all-electron HSE06 value, and a positive one lies on the side away from zero. With p or d spin, much of r²SCAN's and PBEsol's difference from HSE06 in a is this error in the core's treatment, so b and the atoms' spins compare the functionals more fairly. The field gradients weren't tested in that way. Quadrupole couplings of B, Zn, Ga, Ge and In may be somewhat off. Searching 61 defects again, with three times the random moves, found a lower state at 7 of their 183 stable charges (4%).", "definitions": "Couplings are for H = S·A·I, with the state's whole spin S, and include the sign of the isotope's magnetic moment. The isotropic part a is the contact term. The axial part b is half of the dipolar principal value of largest size, so an axial tensor has a + 2b along its axis and a − b across it. At g = 2, 28.0 MHz splits a line by 1 mT. Vzz is the electric field gradient's principal value of largest size, and η is |Vxx − Vyy|/|Vzz|. In the methods other than HSE06, b and Vzz are from the principal values whose axes lie nearest to HSE06's. An atom's spin is the net spin, in electrons, of all the space that is nearer to it than to any other atom, so a vacancy's is shared among its neighbours. The parts by angular momentum are those within its PAW sphere, which misses much of a diffuse orbital and can take in some of a neighbour's. Places are in Å from the defect's middle. They and the axes are in the Cartesian frame of the primitive cell below. A small v is a vacancy.", "notes": ["The quadrupole coupling of Al may be somewhat too small, through its PAW file."], "structure_in_HSE06": {"in_words": "One As lies on a 4-fold site of N, with 4 Al at 2.27 to 2.47 Å.", "atoms_as_element_x_y_z_spin": ["As 0.00 0.00 0.00 0.50", "Al -1.84 1.08 0.76 0.01", "Al 1.85 1.07 0.76 0.01", "Al 0.00 -2.14 0.76 0.01", "Al 0.01 0.00 -2.47 0.08"]}, "spin_on_all_atoms_by_element": {"HSE06": {"Al": 0.15, "As": 0.5, "N": 0.36}, "DD-PBE0": {"Al": 0.15, "As": 0.5, "N": 0.36}, "r²SCAN": {"Al": 0.14, "As": 0.47, "N": 0.39}, "PBEsol": {"Al": 0.15, "As": 0.43, "N": 0.42}, "PBEsol on the mesh": {"Al": 0.15, "As": 0.43, "N": 0.42}}, "isotopes": {"⁷⁵As": {"I": "3/2", "γ/2π_MHz/T": 7.315, "Q_barn": 0.314, "natural_abundance_percent": 100.0, "tests_on_radicals": {"with s-like spin": {"all_electron_a_in_HSE06_MHz": 1127, "VASP's_error_percent": {"HSE06": 2, "r²SCAN": -3, "PBEsol": 3}}, "with pure p spin": {"all_electron_a_in_HSE06_MHz": -25.0, "VASP's_error_percent": {"HSE06": 43, "r²SCAN": 218, "PBEsol": -30}}, "VASP's_error_in_b_in_HSE06_percent": 1}}, "²⁷Al": {"I": "5/2", "γ/2π_MHz/T": 11.103, "Q_barn": 0.1466, "natural_abundance_percent": 100.0, "tests_on_radicals": {"with s-like spin": {"all_electron_a_in_HSE06_MHz": 640, "VASP's_error_percent": {"HSE06": -1, "r²SCAN": -5, "PBEsol": 0}}, "with pure p spin": {"all_electron_a_in_HSE06_MHz": -118, "VASP's_error_percent": {"HSE06": 4, "r²SCAN": 11, "PBEsol": -4}}, "VASP's_error_in_b_in_HSE06_percent": 0}}, "¹⁴N": {"I": "1", "γ/2π_MHz/T": 3.078, "Q_barn": 0.02044, "natural_abundance_percent": 99.632, "tests_on_radicals": {"with s-like spin": {"all_electron_a_in_HSE06_MHz": 127, "VASP's_error_percent": {"HSE06": 2, "r²SCAN": 13, "PBEsol": 5}}, "with pure p spin": {"all_electron_a_in_HSE06_MHz": 26.2, "VASP's_error_percent": {"HSE06": 6, "r²SCAN": 67, "PBEsol": 22}}, "VASP's_error_in_b_in_HSE06_percent": 3}}}, "about_the_shells": "No symmetry was imposed on the runs. The approximate point group has those of the crystal's operations that keep the nearby atoms within 0.07 Å (0.2 Å in a flexible network, if its bonds match), and the main spins and their couplings within 15%, in HSE06 or on a mesh if one was run. Spins and tensors are averaged over it, since the supercell and its k-point often have less symmetry than the defect. Where they split like nuclei by more than that, the group found is too low. A shell is the nuclei of one element that lie about as far from the defect's middle and whose principal values match within about 5% of the largest, by symmetry or by chance. Its values are their mean, and its place, neighbours and axis are those of one of them. Only the defect's own atoms, those with the most spin and the most strongly coupled are given, and none that lies nearly as close to the defect's image in the next cell. The values are for one frozen structure, whose spin can be gathered on fewer atoms than ESR finds. A real centre that hops or tunnels between like distortions shows their average, and one on another of the host's sites may differ.", "approximate_point_group": "C3v", "shells": [{"nucleus": "⁷⁵As", "count": 1, "role": "the defect's own and the one with the most spin in HSE06", "place_Å": "0.00 0.00 0.00", "neighbours": "4 Al at 2.27 to 2.47 Å", "spin_on_each_atom": {"HSE06": 0.499, "DD-PBE0": 0.496, "r²SCAN": 0.473, "PBEsol": 0.429, "PBEsol on the mesh": 0.43}, "spin_in_its_sphere_in_HSE06": {"s": 0.005, "p": 0.3, "d": 0.001}, "isotropic_a_MHz": {"DD-PBE0": -20.9, "PBEsol": 21.8, "PBEsol on the mesh": 17.9}, "axial_b_MHz": {"HSE06": 205, "DD-PBE0": 205, "r²SCAN": 197, "PBEsol": 177, "PBEsol on the mesh": 178}, "principal_values_in_HSE06_MHz": [403, -213, -213], "axis_of_b_in_HSE06": "0.00 0.00 1.00", "quadrupole_coupling_eQVzz/h_MHz": {"HSE06": 311, "DD-PBE0": 310, "r²SCAN": 297, "PBEsol": 273, "PBEsol on the mesh": 272}, "η_in_HSE06": 0.0}, {"nucleus": "²⁷Al", "count": 1, "place_Å": "0.01 0.00 -2.47", "from_the_nearest_atom_with_the_most_spin_Å": 2.47, "neighbours": "3 N at 1.85 to 1.86 Å and 1 As at 2.47 Å", "spin_on_each_atom": {"HSE06": 0.078, "DD-PBE0": 0.078, "r²SCAN": 0.071, "PBEsol": 0.07, "PBEsol on the mesh": 0.07}, "spin_in_its_sphere_in_HSE06": {"s": -0.003, "p": 0.015, "d": 0.016}, "isotropic_a_MHz": {"HSE06": -32.6, "DD-PBE0": -31.9, "r²SCAN": -27.7, "PBEsol": -11.7, "PBEsol on the mesh": -11.8}, "axial_b_MHz": {"HSE06": 8.81, "DD-PBE0": 8.79, "r²SCAN": 8.11, "PBEsol": 7.45, "PBEsol on the mesh": 7.49}, "principal_values_in_HSE06_MHz": [-41.4, -41.4, -15.0], "axis_of_b_in_HSE06": "0.00 0.00 1.00", "quadrupole_coupling_eQVzz/h_MHz": {"HSE06": 18.9, "DD-PBE0": 18.8, "r²SCAN": 17.7, "PBEsol": 17.3, "PBEsol on the mesh": 17.3}, "η_in_HSE06": 0.0}, {"nucleus": "¹⁴N", "count": 3, "place_Å": "-1.60 0.93 -2.49", "from_the_nearest_atom_with_the_most_spin_Å": 3.1, "neighbours": "4 Al at 1.85 to 1.90 Å", "spin_on_each_atom": {"HSE06": 0.067, "DD-PBE0": 0.067, "r²SCAN": 0.072, "PBEsol": 0.072, "PBEsol on the mesh": 0.071}, "spin_in_its_sphere_in_HSE06": {"s": 0.004, "p": 0.047}, "isotropic_a_MHz": {"HSE06": 8.37, "DD-PBE0": 8.28, "r²SCAN": 9.98, "PBEsol": 6.41, "PBEsol on the mesh": 6.24}, "core's_part_of_a_in_HSE06_MHz": -3.46, "axial_b_MHz": {"HSE06": 3.61, "DD-PBE0": 3.61, "r²SCAN": 3.86, "PBEsol": 3.66, "PBEsol on the mesh": 3.62}, "principal_values_in_HSE06_MHz": [15.6, 4.79, 4.74], "axis_of_b_in_HSE06": "0.54 -0.31 0.78", "quadrupole_coupling_eQVzz/h_MHz": {"HSE06": 0.26, "DD-PBE0": 0.26, "r²SCAN": 0.26, "PBEsol": 0.25, "PBEsol on the mesh": 0.23}, "η_in_HSE06": 0.49}, {"nucleus": "²⁷Al", "count": 3, "place_Å": "1.85 1.07 0.76", "from_the_nearest_atom_with_the_most_spin_Å": 2.27, "neighbours": "3 N at 1.85 to 1.88 Å and 1 As at 2.27 Å", "spin_on_each_atom": {"HSE06": 0.013, "DD-PBE0": 0.013, "r²SCAN": 0.011, "PBEsol": 0.014, "PBEsol on the mesh": 0.014}, "spin_in_its_sphere_in_HSE06": {"s": -0.001, "p": 0.001, "d": 0.003}, "isotropic_a_MHz": {"HSE06": -11.0, "DD-PBE0": -10.7, "r²SCAN": -10.9, "PBEsol": -7.86, "PBEsol on the mesh": -8.42}, "axial_b_MHz": {"HSE06": 1.78, "DD-PBE0": 1.8, "r²SCAN": 1.56, "PBEsol": 1.63, "PBEsol on the mesh": 1.64}, "principal_values_in_HSE06_MHz": [-12.9, -12.6, -7.4], "axis_of_b_in_HSE06": "0.85 0.49 0.22", "quadrupole_coupling_eQVzz/h_MHz": {"HSE06": 6.95, "DD-PBE0": 6.93, "r²SCAN": 6.31, "PBEsol": 6.28, "PBEsol on the mesh": 6.28}, "η_in_HSE06": 0.58}, {"nucleus": "¹⁴N", "count": 3, "place_Å": "1.59 0.92 2.61", "from_the_nearest_atom_with_the_most_spin_Å": 3.19, "neighbours": "4 Al at 1.88 to 1.91 Å", "spin_on_each_atom": {"HSE06": 0.043, "DD-PBE0": 0.043, "r²SCAN": 0.046, "PBEsol": 0.047, "PBEsol on the mesh": 0.047}, "spin_in_its_sphere_in_HSE06": {"s": 0.002, "p": 0.03}, "isotropic_a_MHz": {"HSE06": 4.96, "DD-PBE0": 4.9, "r²SCAN": 5.99, "PBEsol": 3.74, "PBEsol on the mesh": 3.79}, "core's_part_of_a_in_HSE06_MHz": -2.18, "axial_b_MHz": {"HSE06": 2.29, "DD-PBE0": 2.3, "r²SCAN": 2.51, "PBEsol": 2.42, "PBEsol on the mesh": 2.41}, "principal_values_in_HSE06_MHz": [9.54, 2.69, 2.64], "axis_of_b_in_HSE06": "0.50 0.29 0.82", "quadrupole_coupling_eQVzz/h_MHz": {"HSE06": 0.28, "DD-PBE0": 0.28, "r²SCAN": 0.27, "PBEsol": 0.25, "PBEsol on the mesh": 0.25}, "η_in_HSE06": 0.21}, {"nucleus": "²⁷Al", "count": 3, "place_Å": "-1.63 0.95 -4.39", "from_the_nearest_atom_with_the_most_spin_Å": 4.77, "neighbours": "4 N at 1.86 to 1.93 Å", "spin_on_each_atom": {"HSE06": 0.005, "DD-PBE0": 0.006, "r²SCAN": 0.006, "PBEsol": 0.007, "PBEsol on the mesh": 0.007}, "spin_in_its_sphere_in_HSE06": {"s": 0.001, "p": 0.003, "d": 0.001}, "isotropic_a_MHz": {"HSE06": 5.17, "DD-PBE0": 5.37, "r²SCAN": 6.09, "PBEsol": 6.22, "PBEsol on the mesh": 6.84}, "axial_b_MHz": {"HSE06": 1.44, "DD-PBE0": 1.46, "r²SCAN": 1.56, "PBEsol": 1.67, "PBEsol on the mesh": 1.64}, "principal_values_in_HSE06_MHz": [8.05, 3.85, 3.6], "axis_of_b_in_HSE06": "-0.06 0.04 1.00", "quadrupole_coupling_eQVzz/h_MHz": {"HSE06": -5.94, "DD-PBE0": -5.94, "r²SCAN": -5.75, "PBEsol": -5.73, "PBEsol on the mesh": -5.69}, "η_in_HSE06": 0.96}, {"nucleus": "²⁷Al", "count": 1, "place_Å": "0.00 0.00 3.13", "from_the_nearest_atom_with_the_most_spin_Å": 3.13, "neighbours": "4 N at 1.90 to 1.91 Å", "spin_on_each_atom": {"HSE06": 0.004, "DD-PBE0": 0.004, "r²SCAN": 0.003, "PBEsol": 0.005, "PBEsol on the mesh": 0.006}, "spin_in_its_sphere_in_HSE06": {"p": -0.002}, "isotropic_a_MHz": {"HSE06": 4.52, "DD-PBE0": 4.71, "r²SCAN": 4.96, "PBEsol": 8.71, "PBEsol on the mesh": 8.59}, "axial_b_MHz": {"HSE06": 0.21, "DD-PBE0": 0.21, "r²SCAN": 0.15, "PBEsol": 0.32, "PBEsol on the mesh": 0.33}, "principal_values_in_HSE06_MHz": [4.93, 4.31, 4.31], "axis_of_b_in_HSE06": "0.00 0.00 1.00", "quadrupole_coupling_eQVzz/h_MHz": {"HSE06": 1.11, "DD-PBE0": 1.11, "r²SCAN": 1.16, "PBEsol": 1.14, "PBEsol on the mesh": 1.12}, "η_in_HSE06": 0.0}, {"nucleus": "²⁷Al", "count": 6, "place_Å": "-3.12 0.01 -1.82", "from_the_nearest_atom_with_the_most_spin_Å": 3.61, "neighbours": "4 N at 1.88 to 1.90 Å", "spin_on_each_atom": {"HSE06": -0.001, "DD-PBE0": -0.001, "r²SCAN": -0.001, "PBEsol": 0.0, "PBEsol on the mesh": 0.0}, "isotropic_a_MHz": {"HSE06": -1.94, "DD-PBE0": -1.93, "r²SCAN": -2.22, "PBEsol": -1.87, "PBEsol on the mesh": -1.88}, "axial_b_MHz": {"HSE06": 0.29, "DD-PBE0": 0.29, "r²SCAN": 0.28, "PBEsol": 0.27, "PBEsol on the mesh": 0.28}, "principal_values_in_HSE06_MHz": [-2.29, -2.17, -1.36], "axis_of_b_in_HSE06": "0.93 0.02 0.36", "quadrupole_coupling_eQVzz/h_MHz": {"HSE06": -1.96, "DD-PBE0": -1.96, "r²SCAN": -1.89, "PBEsol": -1.87, "PBEsol on the mesh": -1.85}, "η_in_HSE06": 0.66}], "agreement_between_methods": {"about": "Each is against HSE06. The overlap is 1 − Σ|s − s′|/Σ(|s| + |s′|) over all atoms, and is 1 where their spins are the same. The counts and the mean are over the shells above that have a principal value of 5 MHz or more in HSE06, and the mean is of the changes' sizes, in the principal value whose axis lies nearest to that of HSE06's largest. DD-PBE0 has nearly HSE06's share of exact exchange in this host, so their agreement is little test.", "DD-PBE0": {"overlap_of_the_atoms'_spins": 1.0, "shells_with_the_same_sign_of_a": "6 of 6", "same_strongest_shell": true, "mean_change_in_the_largest_principal_value_percent": 2}, "r²SCAN": {"overlap_of_the_atoms'_spins": 0.96, "shells_with_the_same_sign_of_a": "6 of 6", "same_strongest_shell": true, "mean_change_in_the_largest_principal_value_percent": 11}, "PBEsol": {"overlap_of_the_atoms'_spins": 0.92, "shells_with_the_same_sign_of_a": "5 of 6", "same_strongest_shell": true, "mean_change_in_the_largest_principal_value_percent": 21}}, "host_crystal": {"space_group": "P6_3mc", "primitive_cell_Å": ["3.1071 0.0000 0.0000", "-1.5536 2.6908 0.0000", "0.0000 0.0000 4.9789"], "supercell_matrix": [[-4, 0, 0], [1, -2, 2], [2, 5, 0]], "nearest_image_Å": 12.4}, "run_times": ["a rough start in PBEsol or PBEsol+U, an HSE06 relaxation, and the couplings in HSE06 and then in the three other methods, and in PBEsol on a mesh, in VASP (160 atoms): 2,160 s on 16 vCPUs (AMD EPYC)."]}